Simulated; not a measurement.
{"formula": "CaTiO3", "space_group": "Pnma", "property": "pair of antisites", "of": {"defect": "Ca and Ti on each other's sites", "charge": 0}, "method": {"name": "r²SCAN supercell, relaxed in a fixed cell", "program": "dft", "known_error": "It wasn't checked against measurement; in seven tests a larger cell changed it by up to 0.34 eV, and may change it by more where the two atoms aren't neighbours or leave their sites."}, "notes": ["Two nearby atoms of unlike elements, from among Ca and Ti, were exchanged in a supercell of 80 atoms that repeats every 10.7 Å, and all atoms were relaxed in the fixed cell.", "Only the neutral defect was calculated, though in a crystal with a gap a charged one may cost less.", "The remaining notes are on the crystal's structure and ground state.", "The gap in r²SCAN is typically 20 to 30% too narrow, by our tests."], "structure": {"cell": {"a": 5.451, "b": 7.624, "c": 5.362}, "sites": [["Ca", "4c", 0.0419, 0.25, 0.4912], ["Ti", "4a", 0, 0, 0], ["O", "4c", 0.481, 0.25, 0.5768], ["O", "8d", 0.21, 0.5403, 0.7094]], "relaxed_in": "r²SCAN", "starting_structure": "a measured one from the Crystallography Open Database"}, "values": {"energy_to_exchange_two_nearby_atoms_eV": 3.48}, "ground_state": {"method": "r²SCAN", "program": "dft", "energy_above_hull_meV_per_atom": 0, "magnetic_order": "none"}, "notes_on_the_results": {"notes": ["The cheapest pair is Ca–Ti (3.34 Å), whose exchange takes 3.48 eV.", "The mean distance to the atoms that were nearest to each site goes from 2.45 to 2.07 Å with Ti on Ca's site and from 1.96 to 2.21 Å with Ca on Ti's site. The distances that shorten by 0.4 Å or more, to under 3.6 Å, are 1 O–Ti from 2.34 to 1.81 Å, 1 O–Ti from 2.58 to 2.13 Å, 1 O–Ti from 3.96 to 3.48 Å, 1 O–Ti from 4.10 to 3.59 Å, 1 O–O from 3.30 to 2.73 Å, 1 O–O from 3.20 to 2.76 Å and 3 more, which may include new bonds. One O atom moves by 0.9 Å.", "The crystal's gap in r²SCAN is 2.83 eV, and the swap leaves no level deep in it, and no free electrons or holes.", "A learned potential (PET-OMat) gave DFT its first guesses, and found no other low minimum by pushing the atoms around this pair, leaving aside any in which it goes back. Also relaxed: Ca–Ti (3.52 Å), 0.07 eV higher; Ca–Ti (3.26 Å) from a pushed guess, 0.10 eV higher; Ca–Ti (3.14 Å), 0.24 eV higher; Ca–Ti (3.26 Å) from its first guess, 0.25 eV higher."]}, "run_times": {"this_property": ["The learned potential PET-OMat, relaxations of a supercell with an antisite pair (80 atoms, 4 defect positions): 68 s on 16 vCPUs (AMD EPYC).", "r²SCAN relaxation in a fixed cell, 7 runs (80 atoms, 8 k-points): from 2.4 min (5 steps) to 8.5 min (16 steps) on 16 vCPUs, summing to 34 min.", "r²SCAN single point, 16 runs (80 atoms): from 38 s (16 k-points) to 5.6 min (8 k-points, spin-polarised) on 16 vCPUs, summing to 35 min.", "r²SCAN single point, 2 runs (20 atoms): 4 s (32 k-points) and 6 s (64 k-points) on 4 vCPUs (AMD EPYC).", "Together these used 19 vCPU-hours.", "Its runs, timed or not, include those on the perfect crystal."]}}